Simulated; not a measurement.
{"formula": "ZrRuPt2", "space_group": "P4/mmm", "property": "orbital make-up of the electronic states", "method": {"name": "r²SCAN, with Löwdin's projections of the states", "program": "our DFT code", "known_error": "In our tests on 61 crystals, our DFT code and VASP agreed within 0.05 eV on a centre and 1 point on a share nine times in ten, but another choice of orbitals often changes a share by 10 to 60% of itself, and typically moves a centre by 0.1 eV, or by 0.3 for an early metal's d and 0.7 for a metal's p."}, "notes": ["Our DFT code projects the states on free atoms' orbitals, made orthogonal by Löwdin's method, and our own script averages over energy, so counts and shares are approximate.", "A shell's centre is the mean energy of the middle 80% of its filled states, over all its element's atoms, and its marks are the means around their 10% and 90% points. Its count includes its share of the bonds, so a formally empty shell has one too.", "Energies are from the Fermi level, and states are counted down to −12 eV, or −17 for Zr 4d. A shell may have gaps between its marks, so its centre is a mean and needn't be a level. Weight in a distant band can pull a mark far out, and the centre too.", "Densities of states are of both spins, and are converged to about 5%, except beside narrow peaks and in dips. Those at the Fermi level are averaged over about 0.1 eV, so beside a steep edge they take in its tail.", "The rest of the states lies in shells that aren't named, such as most elements' outer s, or in no orbital, as between the atoms. Most metals' empty p shells aren't projected on, so their neighbours' counts and shares take in part of that weight.", "These states are calculated without spin–orbit coupling, which would split Pt 5d."], "structure": {"cell": {"a": 3.926, "c": 4.097}, "sites": [["Zr", "1a", 0, 0, 0], ["Ru", "1c", 0.5, 0.5, 0], ["Pt", "2e", 0, 0.5, 0.5]], "relaxed_in": "r²SCAN", "starting_structure": "a calculated one from the Alexandria database"}, "values": {"filled_shells": {"Zr 4d": {"electrons_per_atom": 3.0, "centre_eV": -3.17, "lower_mark_eV": -5.9, "upper_mark_eV": -0.7}, "Ru 4d": {"electrons_per_atom": 7.4, "centre_eV": -2.1, "lower_mark_eV": -5.1, "upper_mark_eV": -0.4}, "Pt 5d": {"electrons_per_atom": 8.8, "centre_eV": -3.9, "lower_mark_eV": -5.7, "upper_mark_eV": -1.6}}, "states_at_the_fermi_level_per_eV_per_atom": 0.62, "mean_states_per_eV_per_atom_in_ranges_from_the_fermi_level": {"−1.5 to 0 eV": 0.95, "−0.3 to 0 eV": 0.77, "0 to 0.3 eV": 0.63, "0 to 1.5 eV": 0.33}, "shares_at_the_fermi_level_percent": {"Ru 4d": 43, "Pt 5d": 36, "Zr 4d": 9, "the rest": 12}, "states_at_the_fermi_level_per_eV_per_atom_of_its_element": {"Zr 4d": 0.23, "Ru 4d": 1.07, "Pt 5d": 0.45}}, "ground_state": {"method": "r²SCAN", "program": "our DFT code", "energy_above_hull_meV_per_atom": 27, "magnetic_order": "none"}, "notes_on_the_results": {"notes": ["Within 1.5 eV of the Fermi level the density of states, per eV and atom and averaged over about 0.1 eV, is highest (1.17) at −1.10 eV. Within 1.5 eV of the Fermi level it is lowest (0.061) at +1.30 eV."]}, "run_times": {"this_property": ["Our DFT code, r²SCAN single point with density of states (4 atoms, 9×9×9 k-mesh, 4,624-point k-mesh for the density of states): 21 s on 4 vCPUs (AMD EPYC)."]}}